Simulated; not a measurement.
{"formula": "BiGaAlSe4", "space_group": "P4/nnc", "property": "spin–orbit splittings at the band edges", "method": {"name": "r²SCAN with spin–orbit coupling", "program": "dft", "known_error": "In our tests on 11 semiconductors with no atom heavier than tellurium, r²SCAN's split-off energies were typically 5% under the measured ones (in Carrier and Wei, arXiv:cond-mat/0403409), while its gaps are usually too narrow, and its spin splittings have had only one test against measurement (Sakano et al., arXiv:1205.3005)."}, "notes": ["The bands, and so the gap, were made self-consistent with spin–orbit coupling, with no atom moved.", "The crystal has an inversion, which with time reversal keeps every level twofold, so no band's spins are split.", "Coordinates of k are in the reciprocal axes of the conventional cell.", "The remaining notes are on the crystal's structure and ground state.", "Without spin–orbit coupling, the gap in r²SCAN+rVV10 of a compound of Pb, Bi or Po can be far wider than the real one, as it is in PbTe and Bi₂Te₃.", "With spin–orbit coupling a gap in r²SCAN+rVV10 is usually too narrow, so it needn't be nearer the real one than the gap without."], "caution": "The crystal's structure or ground state is in some doubt; see the notes after the results.", "structure": {"origin_choice": 2, "cell": {"a": 7.779, "c": 12.482}, "sites": [["Bi", "4e", 0.25, 0.25, 0.1234], ["Ga", "4c", 0.25, 0.75, 0.75], ["Al", "4d", 0.25, 0.75, 0], ["Se", "16k", 0.0768, 0.5889, 0.1245]], "relaxed_in": "r²SCAN+rVV10", "starting_structure": "a calculated one from the Open Quantum Materials Database"}, "values": {"r²SCAN_gap_without_the_coupling_eV": 2.5, "r²SCAN_gap_with_the_coupling_eV": 1.71, "valence_top_at": "near k = (0.5, 0.5, 0.25)", "conduction_bottom_at": "near k = (0.17, 0.17, 0)", "valence_spin_splitting_meV": 0, "valence_spin_splitting_coefficient_α_eV_Å": 0, "conduction_spin_splitting_meV": 0, "conduction_spin_splitting_coefficient_α_eV_Å": 0}, "ground_state": {"method": "r²SCAN+rVV10", "program": "dft", "energy_above_hull_meV_per_atom": 2, "magnetic_order": "none"}, "notes_on_the_results": {"notes": ["Without the coupling, neither edge is a threefold level that lies clear of the other bands, so no split-off energy is given.", "The remaining notes are on the crystal's structure and ground state.", "The ground state's band edges weren't searched for again with spin–orbit coupling, so its gap with that may be too wide."]}, "run_times": {"this_property": ["r²SCAN single point (28 atoms, 18 k-points): 16 s on 4 vCPUs (AMD EPYC).", "r²SCAN single point (28 atoms, 75 k-points): 16 s on 16 vCPUs (AMD EPYC).", "r²SCAN single point with band energies, 2 runs (28 atoms, 18 k-points): 15 s (bands at 13 k-points) and 22 s (bands at 24 k-points) on 16 vCPUs (AMD EPYC).", "r²SCAN+SOC single point with band energies (28 atoms, 18 k-points, with a search for the band edges over many further k-points): 40 s on 16 vCPUs (AMD EPYC).", "Together these used 26 vCPU-minutes."]}}